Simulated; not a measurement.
{"formula": "Ti2Ni2Sn", "space_group": "Cmmm", "property": "electric field gradients and quadrupole couplings", "method": {"name": "r²SCAN", "program": "our DFT code", "known_error": "In our tests on 74 crystals, 83 quadrupole couplings of various elements lay typically 10% from the measured ones, and within 25% four times in five, though small ones can be far off."}, "notes": ["The gradients are for atoms at rest. Vzz is the tensor's principal value of largest size. A coupling is the size of eQVzz/h, for the isotope's tabulated quadrupole moment Q (Stone, IAEA, INDC(NDS)-0833, 2021).", "Spin–orbit coupling is left out, which can move the gradients at and beside Sn. In our tests it moved some heavy elements' by next to nothing, and Bi's in Bi₂Se₃ by over half.", "The gradient at Ni is less sure than the known error says. In our repeats of gradients over 0.3 × 10²¹ V/m² that passed our other checks, our DFT code's and VASP's sizes differed by over a quarter at 17 of 48 sites of Ni and 12 of 44 of Ir, against 4% of all others."], "caution": "Some of these results are doubtful; see the notes after them.", "structure": {"cell": {"a": 3.883, "b": 12.842, "c": 3.073}, "sites": [["Ti", "4i", 0, 0.1448, 0], ["Ni", "4j", 0, 0.3037, 0.5], ["Sn", "2c", 0.5, 0, 0.5]], "relaxed_in": "r²SCAN", "starting_structure": "a calculated one from the Alexandria database"}, "values": {"sites": {"Ti": {"Vzz_1e21_V_per_m2": -2.16, "asymmetry": 0.69, "Vzz_axis": "along c", "isotope": "49Ti", "quadrupole_coupling_size_MHz": 12.9, "highest_NQR_line_MHz": 2.62}, "Ni": {"Vzz_1e21_V_per_m2": 6.34, "asymmetry": 0.41, "isotope": "61Ni", "quadrupole_coupling_size_MHz": 24.8, "highest_NQR_line_MHz": 12.8}, "Sn": {"Vzz_1e21_V_per_m2": -17.3, "asymmetry": 0.63}}}, "ground_state": {"method": "r²SCAN", "program": "our DFT code", "energy_above_hull_meV_per_atom": 102, "magnetic_order": "none"}, "notes_on_the_results": {"notes": ["At Ni and Sn, a coarser mesh of k-points may change the gradient by up to a quarter, or by 0.04 × 10²¹ V/m² where it is small.", "The remaining notes are on the crystal's structure and ground state.", "Another structure of this formula, one built by analogy in space group P4_2/mnm, lies 89 meV per atom below the crystal."]}, "run_times": {"this_property": ["Our DFT code, r²SCAN single point with electric field gradients (5 atoms, 4,998 k-points): 13 s on 16 vCPUs (AMD EPYC).", "Our DFT code, r²SCAN single point with electric field gradients (5 atoms, 2,376 k-points): 33 s on 4 vCPUs (Intel Xeon).", "Together these used 5.7 vCPU-minutes."]}}